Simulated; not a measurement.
{"formula": "BaAg", "space_group": "Pnma", "property": "plasma frequency and Fermi velocity", "method": {"name": "r²SCAN", "program": "The DFT code and BoltzTraP2 26.3.1", "known_error": "In our tests on 28 metals, its plasma frequencies missed the measured ones by 13% in the median and were mostly too high, most of all in the magnets Fe and FeSn, at 1.7 and 2.6 times the measured."}, "notes": ["BoltzTraP2 interpolated the bands from 332 irreducible k-points. The sums over the Fermi surface are at 300 K, without spin–orbit coupling. The plasma frequency is Drude's, unscreened. All electrons are taken to have one mean free path λ, which isn't calculated. Correlations that make electrons heavier are left out."], "structure": {"cell": {"a": 8.749, "b": 4.976, "c": 6.642}, "sites": [["Ba", "4c", 0.1814, 0.25, 0.1308], ["Ag", "4c", 0.033, 0.25, 0.6129]], "relaxed_in": "r²SCAN", "starting_structure": "a measured one from the Crystallography Open Database"}, "values": {"plasma_frequency_eV": 2.53, "rms_fermi_velocity_1e5_m_per_s": 3.66, "resistivity_times_mean_free_path_1e-16_ohm_m2": 29.9, "lowest_plasma_frequency_eV": 2.34, "highest_plasma_frequency_eV": 2.77, "resistivity_times_mean_free_path_along_best_axis_1e-16_ohm_m2": 26.0, "resistivity_times_mean_free_path_along_worst_axis_1e-16_ohm_m2": 32.7}, "ground_state": {"method": "r²SCAN", "program": "dft", "energy_above_hull_meV_per_atom": 0, "magnetic_order": "none"}, "notes_on_the_results": {"notes": ["The plasma frequency is 2.77 eV along b, 2.45 along c and 2.34 along a, with a root mean square of 2.53.", "The resistivity times λ is 26.0 × 10⁻¹⁶ Ω m² along b, 31.9 along c and 32.7 along a, with a harmonic mean of 29.9."]}, "run_times": {"this_property": ["r²SCAN single point with band energies (8 atoms, 160 k-points, bands at 60 k-points): 13 s on 4 vCPUs (AMD EPYC).", "r²SCAN single point with band energies, 4 runs (8 atoms, 160 k-points): from 11 s (bands at 320 k-points) to 35 s (bands at 332 k-points) on 16 vCPUs, summing to 81 s.", "BoltzTraP2, band interpolation and Boltzmann transport, 3 runs (8 atoms, 5 bands): from 2 s (60 irreducible k-points) to 2 s (332 irreducible k-points) on 4 vCPUs (AMD EPYC), summing to 6 s.", "Together these used 23 vCPU-minutes."]}}